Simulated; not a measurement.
{"formula": "LiSrLaF6", "space_group": "P3", "property": "band gap", "method": {"name": "HSE06, without phonons or spin–orbit coupling, but for the values that name the coupling", "program": "dft"}, "caution": "The crystal's structure or ground state is in some doubt; see the notes after the results.", "structure": {"cell": {"a": 5.885, "c": 3.933}, "sites": [["Li", "1a", 0, 0, 0], ["Sr", "1b", "1/3", "2/3", 0.263], ["La", "1c", "2/3", "1/3", 0.742], ["F", "3d", 0.0855, 0.7245, 0.7642], ["F", "3d", 0.3748, 0.1009, 0.2405]], "relaxed_in": "r²SCAN", "starting_structure": "a calculated one, made by putting other elements into a structure from the Materials Project or the Crystallography Open Database and relaxing it with the learned potential PET-OMat"}, "values": {"band_gap_eV": 9.73, "gap_type": "direct", "valence_top_at": "Γ", "conduction_bottom_at": "Γ", "least_direct_gap_eV": 9.73, "band_gap_with_spin_orbit_eV": 9.66}, "ground_state": {"method": "r²SCAN", "program": "dft", "energy_above_hull_meV_per_atom": 45, "band_gap_eV": 7.29, "magnetic_order": "none"}, "notes_on_the_results": {"notes": ["The gap with spin–orbit coupling is HSE06's, less the 0.07 eV that the coupling takes from the gap in r²SCAN on this structure.", "The remaining notes are on the crystal's structure and ground state.", "The crystal's relaxation moved far from the starting structure."], "on_the_method": {"known_error": "In our tests on 19 halides to which it gave over 6 eV, HSE06 was 2 eV narrower than the measured gap on average."}}, "run_times": {"this_property": ["HSE06 single point with band energies (9 atoms, 48 k-points, bands at 3 k-points): 25 s on 16 vCPUs (Intel Xeon).", "r²SCAN+SOC single point with band energies (9 atoms, 96 k-points, with a search for the band edges over many further k-points): 12 s on 16 vCPUs (Intel Xeon).", "Together these used 9.9 vCPU-minutes.", "Of these, the runs added for a study of the band edges with spin–orbit coupling (methods run: r²SCAN+SOC) used 3.2 vCPU-minutes.", "A calculation may also rest on runs that weren't added for it."]}}